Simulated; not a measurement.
{"formula": "Tl4PbTe3", "space_group": "I4/mcm", "property": "relaxed structure and ground state", "method": {"name": "r²SCAN+D4", "program": "dft", "in_general": "The crystal is relaxed with density functional theory in a plane-wave PAW code, using r²SCAN+D4, with spin. That is r²SCAN, a meta-GGA functional, with the D4 correction for dispersion forces. DFT starts from a learned potential's guess (PET-MAD or PET-OMat) where that lies near the starting structure, and from the starting structure too where the guess goes far. A few collinear magnetic orders are tried wherever a moment survives, and the relaxation keeps the starting symmetry unless such an order lowers it. All this is at 0 K, for perfectly ordered crystals, without zero-point energy, spin–orbit coupling or a Hubbard U. D4 adds an attraction between pairs of atoms, whose strength goes by their elements, their numbers of neighbours and their estimated charges, and a term for triples. For many elements the pairs' strength can change abruptly with the number of neighbours, which put steps of up to 40 meV per atom in the energies of their measured crystals as we scaled the cells. Such steps turned up with Be, Na, Mg, K, Ca, Cr, Mn, Fe, Co, Ni, Rb, Sr, Tc, Ru, Pd, In, Sn, Cs, Ba, Eu, Re, Os, Tl and Pb, though seldom with some of them. Smaller ones, of up to about 7 meV per atom, also turned up with some of the other elements, most often Mo and W.", "caveats": ["Spin–orbit coupling, which is left out, may narrow or close this gap. In our tests on 186 insulators with lead, pooled over methods from PBE and r²SCAN to hybrids and G₀W₀, it took 0.3 eV off the gap in the median, and up to 1.4."]}, "notes": ["The dispersion term of r²SCAN+D4 can change abruptly with an atom's number of neighbours. As we scaled measured crystals' cells, this put steps of up to 13 meV per atom in the energies of some with Tl, and of up to 13 meV per atom in the energies of some with Pb. We didn't check this crystal or its elements' references for such a step. One could make its cell and energy wrong."], "values": {"volume_Å3_per_atom": 32.83, "density_g_per_cm3": 8.9, "formation_energy_eV_per_atom": -0.403, "band_gap_eV": 0.42, "least_direct_gap_eV": 0.42, "magnetic_order": "none"}, "structure": {"cell": {"a": 8.912, "c": 13.225}, "sites": [["Tl", "16l", 0.146, 0.646, 0.1598], ["Pb", "4c", 0, 0, 0], ["Te", "4a", 0, 0, 0.25], ["Te", "8h", 0.3349, 0.8349, 0]], "relaxed_in": "r²SCAN+D4", "starting_structure": "a measured one from the Crystallography Open Database", "before_relaxation": {"space_group": "I4/mcm", "cell": {"a": 8.849, "c": 13.059}, "sites": [["Tl", "16l", 0.1476, 0.6476, 0.162], ["Pb", "4c", 0, 0, 0], ["Te", "4a", 0, 0, 0.25], ["Te", "8h", 0.336, 0.836, 0]]}}, "measured": ["Measured at an unlisted temperature: a = 8.849 Å and c = 13.059 Å (Inorganic Materials (USSR) 24, 1265, 1988; COD 1539243). The relaxed volume is 2.7% larger. In the measured cell, the relaxed fractional coordinates put every atom within 0.04 Å of its measured place."], "notes_on_the_results": {"notes": ["Relaxed Tl₄PbTe₃: space group I4/mcm, 16 atoms in the primitive cell, 32.83 Å³ per atom, 8.90 g/cm³", "Neighbours: Tl has 5 Te (1 at 3.18, 2 at 3.49 and 2 at 3.61 Å) and 4 Tl (2 at 3.53, 1 at 3.54 and 1 at 3.68 Å). Pb has 6 Te (2 at 3.31 and 4 at 3.33 Å) [PbTe₆ octahedron]. Te1 has 2 Pb at 3.31 Å and 8 Tl at 3.61 Å. Te2 has 6 Tl (2 at 3.18 and 4 at 3.49 Å) and 2 Pb at 3.33 Å.", "Formation energy: −0.403 eV per atom, from hcp Tl (space group P6_3/mmc), fcc Pb (space group Fm-3m) and trigonal Te (space group P3_121).", "Magnetism: no moments survive from a start with parallel spins.", "Band gap (r²SCAN+D4): 0.42 eV, direct, at Γ. Spin–orbit coupling, which is left out, may narrow or close this gap. In our tests on 186 insulators with lead, pooled over methods from PBE and r²SCAN to hybrids and G₀W₀, it took 0.3 eV off the gap in the median, and up to 1.4."]}, "run_times": {"this_calculation": ["r²SCAN+D4 single point (16 atoms, 16 k-points, spin-polarised): 20 s on 4 vCPUs (Intel Xeon).", "r²SCAN+D4 relaxation, 2 runs (16 atoms, 75 k-points): 8 s (3 steps) and 19 s (6 steps) on 16 vCPUs (AMD EPYC).", "r²SCAN+D4 single point with band energies (16 atoms, 75 k-points, bands at 34 k-points): 18 s on 16 vCPUs (AMD EPYC).", "r²SCAN+D4 single point with band energies (16 atoms, 75 k-points, bands at 3 k-points): 20 s on 4 vCPUs (Intel Xeon).", "Together these used 15 vCPU-minutes."]}}